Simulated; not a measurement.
{"formula": "Ce4B4At5", "space_group": "C2/m", "property": "magnetic ground state among collinear orders", "method": {"name": "r²SCAN+rVV10", "program": "dft", "known_error": "On compounds of Ce, Yb and the actinides in our tests, it told rightly whether a magnet has a net moment or is an antiferromagnet in 29 of 41, and gave moments to 30 of 43 that have no magnetic order."}, "notes": ["The moments are spins alone, and a site's is that within a sphere whose radius is about 0.4 of its atom's shortest bond.", "A label such as Ce1 counts that element's sites, in the structure's order.", "Nearly all the compounds of At from which the hull is built are copies of like elements' compounds, so a missing competing phase is likelier than usual.", "r²SCAN leaves the 4f electron of trivalent Ce at the Fermi level, which can make an insulator a metal. A partly filled 4f shell has several states in r²SCAN, and a calculation can end in one that is up to 0.1 eV per atom above the lowest. Spin–orbit coupling, left out unless a result names it, is strong in At. In our r²SCAN tests it raised four astatides' formation energies by 0.2 eV per At atom, lowered KAtF₄'s by as much, and narrowed the astatides' gaps by up to 0.9 eV.", "Beside the open 4f shell of trivalent Ce, Eu or Yb, the gap in r²SCAN+rVV10 usually opens at the 4f levels, and was 4 to 8 times too narrow in our tests on five oxides.", "The moment on Ce is the spin alone, without the orbital moment, which opposes the spin and is usually larger."], "caution": "Some of these results are doubtful; see the notes after them.", "structure": {"cell": {"a": 19.459, "b": 4.337, "c": 10.328, "beta": 107.32}, "sites": [["Ce", "4i", 0.133, 0, 0.0655], ["Ce", "4i", 0.4924, 0, 0.7535], ["B", "4g", 0, 0.315, 0], ["B", "4i", 0.0024, 0, 0.0955], ["At", "2c", 0, 0, 0.5], ["At", "4i", 0.3144, 0, 0.6745], ["At", "4i", 0.3278, 0, 0.156]], "relaxed_in": "r²SCAN+rVV10", "starting_structure": "a guess, made by putting other elements into another crystal's structure, with its cell estimated from like compounds, by learned potentials and a fit to DFT's volumes"}, "values": {"magnetic_order": "antiferromagnetic", "kind_of_order_is_decided_in_this_method": false, "net_moment_μB_per_formula_unit": 0.0, "site_moments_μB": {"Ce1": [0.99, -0.99], "Ce2": [0.96, -0.96]}, "list_of_orders": [{"order": "the ground state's order (spins opposed in half of the Ce1–Ce2 pairs at 4.11 Å, all of the Ce1–Ce1 pairs at 4.95 Å, none of the Ce2–Ce2 pairs at 5.34 Å and all of the Ce1–Ce2 pairs at 6.96 Å)", "energy_meV_per_magnetic_atom": -20}, {"order": "spins opposed in half of the Ce1–Ce2 pairs at 4.11 Å, all of the Ce1–Ce1 pairs at 4.95 Å, none of the Ce2–Ce2 pairs at 5.34 Å and none of the Ce1–Ce2 pairs at 6.96 Å", "energy_meV_per_magnetic_atom": -20}, {"order": "spins opposed in half of the Ce1–Ce2 pairs at 4.11 Å, none of the Ce1–Ce1 pairs at 4.95 Å, all of the Ce2–Ce2 pairs at 5.34 Å and all of the Ce1–Ce2 pairs at 6.96 Å", "energy_meV_per_magnetic_atom": -19.6}, {"order": "spins opposed in all of the Ce1–Ce2 pairs at 4.11 Å, all of the Ce1–Ce1 pairs at 4.95 Å, all of the Ce2–Ce2 pairs at 5.34 Å and none of the Ce1–Ce2 pairs at 6.96 Å", "energy_meV_per_magnetic_atom": -10.6}, {"order": "parallel spins", "energy_meV_per_magnetic_atom": 0}]}, "ground_state": {"method": "r²SCAN+rVV10", "program": "dft", "energy_above_hull_meV_per_atom": 0}, "notes_on_the_results": {"notes": ["By their coarse meshes of k-points, the list's energies can be several meV off.", "The magnetic order is undecided, since the states that were compared may fill their orbitals differently. The values are for the one that ends lowest. Spins are opposed in half of the Ce1–Ce2 pairs at 4.11 Å and in half at 4.16 Å. The spins form alternating (110) layers, 1.1 to 1.6 Å apart.", "This is the lowest state found from 27 collinear starts. The list's distances and energies, per Ce, are from rougher runs with fewer k-points, on the structure relaxed from parallel spins. With the two compared states relaxed and with the full k-points, this state lies 14.5 meV per Ce below parallel spins. The list leaves out further states, from −19.5 up.", "In our runs on such 4f spins, the parallel order and the best opposed one mostly lie within a few meV, so a difference this large probably comes from another filling of the 4f orbitals. So the order is in doubt.", "Its bands and formation energy have no values with spin–orbit coupling, since the run with it ended with other moments than the run without, which may or may not be the coupling's doing.", "The sizes of their spin moments in μB with the coupling, and in brackets without it, are: Ce 0.96 (0.98)."]}}